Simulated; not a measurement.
{"formula": "Sr2InNbO6", "space_group": "P2_1/c", "property": "point defect", "of": {"defect": "In vacancy"}, "method": {"name": "HSE06 supercell at one k-point, with the atoms held where r²SCAN left them after a search in PBEsol, and corrected for its size", "program": "VASP 6.6.1, with our DFT code for the band gap and the permittivities, and pydefect 0.10.1 for the correction", "known_error": "This sort of defect wasn't checked systematically, but donors' levels deeper than 0.1 eV were 0.3 eV from measured ones on average, and anion vacancies' 0.5 eV."}, "notes": ["Charges from +3 to −3 were calculated, in a supercell of 80 atoms whose images lie 11.5 Å apart. There, at one mean-value k-point, away from Γ, VASP relaxed 48 defect structures with PBEsol, and then, with r²SCAN, the best at each charge that the defect held. A relaxation stops, often at its first step in the second functional, once it is predicted to gain under 4 meV more in the first or 8 meV in the second, and that gain is counted. One that runs out of steps may have up to 50 meV left. The size correction (after Kumagai and Oba) uses a static permittivity of 23 to 26 by axis.", "At a charge of −1 or above, the vacancy's holes can bond the anions around it in many ways. So further starting structures brought those anions together, or moved one towards the empty site. The most promising new structures, if any, were also relaxed in r²SCAN, and count where it finds them clearly lower. A still lower one isn't ruled out.", "Only the nearest neighbours are listed, so longer bonds may be left out.", "In such a compound of Nb, HSE06's gap may be too wide as well as too narrow, and the levels' depths err with it.", "The remaining notes are on the crystal's structure and ground state.", "In a wide-gap oxide of Ti, V, Nb, Ta, Mo or W, the gap in r²SCAN is typically 0 to 15% below the measured edge of absorption, by our tests."], "caution": "Some of these results are doubtful; see the notes after them.", "values": {"host_band_gap_eV": 5.28, "stable_charges": null, "transition_levels": [{"charges": "+3/+1", "above_valence_band_eV": 1.2, "below_conduction_band_eV": 4.07}, {"charges": "+1/0", "above_valence_band_eV": 1.47, "below_conduction_band_eV": 3.81}, {"charges": "0/-3", "above_valence_band_eV": null, "below_conduction_band_eV": null}]}, "structure": {"cell": {"a": 5.734, "b": 5.769, "c": 9.947, "beta": 125.29}, "sites": [["Sr", "4e", 0.2435, 0.0303, 0.7496], ["In", "2a", 0, 0, 0], ["Nb", "2d", 0.5, 0, 0.5], ["O", "4e", 0.1909, 0.206, 0.4646], ["O", "4e", 0.2579, 0.7257, 0.4623], ["O", "4e", 0.33, 0.0162, 0.2605]], "relaxed_in": "r²SCAN", "starting_structure": "a measured one from the Crystallography Open Database"}, "ground_state": {"method": "r²SCAN", "program": "our DFT code", "energy_above_hull_meV_per_atom": 0, "magnetic_order": "none"}, "notes_on_the_results": {"notes": ["VASP then ran HSE06 on eight of the defect's structures and on the perfect cell, with the atoms held. Those are the states that were stable in r²SCAN or might become so, and the hybrid hasn't tested any other charge. The valence-band top is the perfect cell's highest level, moved by r²SCAN's step from its k-point to the true top, and the gap of 5.3 eV is HSE06's by our DFT code.", "The study in r²SCAN has these doubts. The closed shell at a charge of −1 came out unstable beside a stable open one, from whose structure it wasn't started. So a lower form or spin of it may have been missed, and its energy and levels aren't settled. With the Fermi level at the valence-band top, Nb on In's site and a distant vacancy of Nb together may cost less, so there this vacancy may turn into such a pair. The hybrid ran only on its structures, so a level beside a charge of −1 isn't settled here either.", "A hybrid can put a charge's structures and spins in another order than r²SCAN does, and tends to favour bonds between anions. So any other one that r²SCAN had relaxed was to be repeated too, if by r²SCAN's differences of energy it would come within 0.2 eV of being stable in HSE06, or within 0.8 eV where it has more such bonds than r²SCAN's choice. That added one run, at a charge of 0, but that changes none of the stable states.", "As the Fermi level rises through the gap, the defect's charge seems to go from +3 to +1, then 0, then −3. (+3/+1) lies 1.20 eV above the valence-band top and 4.07 eV below the conduction-band bottom. It takes more than one electron at once (negative U), and there the charge +2 lies 0.22 eV higher. (+1/0) lies 1.47 eV above the valence-band top and 3.81 eV below the conduction-band bottom. (0/−3) isn't settled, and came out 1.49 eV above the valence-band top and 3.78 eV below the conduction-band bottom. It takes more than one electron at once (negative U), and there the charge −1 lies 0.56 eV higher and −2 lies 0.44 eV higher.", "At a charge of −3, its 6 nearest O (at first 2.16 Å away) move about 0.1 Å outwards. At a charge of 0, with one unpaired electron and 93% of the atoms' spin on two O, one O atom nearby moves 1.5 Å, and then has 1 O at 1.36 Å. At a charge of +1, one O atom nearby moves 1.9 Å, and then has 2 O at 1.46 Å. At a charge of +3, one O atom nearby moves 2.2 Å, into the empty site, and then has 2 O at 1.44 Å, while one other O atom moves 1.4 Å, and 4 atoms have between them formed 3 O–O bonds of 1.43 Å.", "At a charge of +2, HSE06 leaves a force of 2.4 eV/Å, net of any in the perfect cell, on an atom of a localised state that misses being stable by 0.22 eV, so that state might gain up to some tenths of an eV by relaxing.", "Where this defect's charge is +3, +2 or +1, an atom has left its site, or a carrier lies some way off, so the defect has no clear centre. The size correction's point charge is then put at whichever of several places, among the defect's parts, makes the correction largest. One point charge describes so extended a defect only roughly, so those energies and their levels are less sure.", "The remaining notes are on the crystal's structure and ground state.", "Learned potentials relaxed some other structures of this formula and put them higher, and DFT didn't calculate them, so one may still be lower."]}, "run_times": {"this_property": ["Our DFT code, r²SCAN single point (20 atoms, 36 k-points): 15 s on 4 vCPUs (AMD EPYC).", "Our DFT code, HSE06 single point with band energies (20 atoms, 24 k-points, bands at 5 k-points): 77 s on 16 vCPUs (AMD EPYC).", "Our DFT code, r²SCAN single point with band energies (20 atoms, 64 k-points, bands at 4 k-points): 15 s on 4 vCPUs (AMD EPYC).", "Our DFT code, r²SCAN DFPT Γ-point phonons, permittivity and Born charges with their ground state (20 atoms, 36 k-points, further k-points of its own for the field's response): 1.8 min on 16 vCPUs (Intel Xeon).", "pydefect, finite-size charge corrections, 64 runs: 2 to 3 s each on 4 vCPUs, summing to 2.4 min.", "Its runs, timed or not, include those on the perfect crystal, and the semilocal search for the defect's structures."]}}